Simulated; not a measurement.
{"series": "on bare AlN(10-10): TiL₄ dissociates at its bond to L", "what_changes": "the ligand L", "about": "These values are gathered from the members' own records, and the series may have further members that aren't given here. A pair of members is compared in the methods that have both. The methods disagree on it if two put it in opposite orders, each by more than any stated margin, and it's otherwise too close to tell if one is within that margin. Signs are counted likewise. A percentage is null where the mean size is within the margin. Agreement between methods doesn't show that they're right.", "quantities": [{"quantity": "the adsorption energy, in eV", "methods_and_checks": ["Plane-wave PAW DFT on slabs in the DFT code, with no zero-point terms. A learned potential proposed the structures, r²SCAN+rVV10 converged them, and any other method is a single point on those. This sort of step missed our check against measurements. Against 2 measured activation energies of water's and methanol's sticking on Si(001), with zero-point terms added, r²SCAN+rVV10 was off by 0.45 eV on average (123% of their mean size), and too low in each. On the same structures the error was 0.27 eV (74%) in HSE06-D3(BJ), 0.33 eV (92%) in rev-vdW-DF2, 0.15 eV (40%) in RPBE. An apparent activation energy of sticking is only a rough measure of the saddle's energy from the gas. No precursor was checked. RPBE has no dispersion term, so can put a state that dispersion binds, as it does a large adsorbed molecule, far too high. The methods' agreement is therefore also counted without it."], "members": [{"member": "Cl", "note": "Its own record lists a doubt. In its adsorbed state a bond of the surface's own has already changed. Its barrier is out of a deeper well, in which a bond has already changed.", "r²SCAN+rVV10": -3.86, "HSE06-D3(BJ)": -4.35, "rev-vdW-DF2": -3.45, "RPBE": -2.3}, {"member": "NMe₂", "note": "Its own record lists a doubt.", "r²SCAN+rVV10": -4.7, "HSE06-D3(BJ)": -5.11, "rev-vdW-DF2": -4.17, "RPBE": -1.48, "ωB97M-V": -5.0}], "agreement": {"margin": 0.03, "all methods but RPBE": {"on_each_member's_sign": {"agree": 2, "disagree": 0}, "on_each_pair's_order": {"agree": 1, "disagree": 0}}, "all methods": {"on_each_member's_sign": {"agree": 2, "disagree": 0}, "on_each_pair's_order": {"agree": 0, "disagree": 1}}, "HSE06-D3(BJ) against r²SCAN+rVV10": {"on_each_member's_sign": {"agree": 2, "disagree": 0}, "on_each_pair's_order": {"agree": 1, "disagree": 0}, "mean_difference": -0.45, "mean_absolute_difference_as_percent_of_the_mean_size": 10.5, "mean_absolute_difference_in_changes_between_members_as_percent_of_their_mean_size": 9.5}, "rev-vdW-DF2 against r²SCAN+rVV10": {"on_each_member's_sign": {"agree": 2, "disagree": 0}, "on_each_pair's_order": {"agree": 1, "disagree": 0}, "mean_difference": 0.47, "mean_absolute_difference_as_percent_of_the_mean_size": 11.0, "mean_absolute_difference_in_changes_between_members_as_percent_of_their_mean_size": 14.3}, "RPBE against r²SCAN+rVV10": {"on_each_member's_sign": {"agree": 2, "disagree": 0}, "on_each_pair's_order": {"agree": 0, "disagree": 1}, "mean_difference": 2.39, "mean_absolute_difference_as_percent_of_the_mean_size": 55.8, "mean_absolute_difference_in_changes_between_members_as_percent_of_their_mean_size": 197.6}}}, {"quantity": "the reaction energy, in eV", "methods_and_checks": ["Plane-wave PAW DFT on slabs in the DFT code, with no zero-point terms. A learned potential proposed the structures, r²SCAN+rVV10 converged them, and any other method is a single point on those. This sort of step missed our check against measurements. Against 2 measured activation energies of water's and methanol's sticking on Si(001), with zero-point terms added, r²SCAN+rVV10 was off by 0.45 eV on average (123% of their mean size), and too low in each. On the same structures the error was 0.27 eV (74%) in HSE06-D3(BJ), 0.33 eV (92%) in rev-vdW-DF2, 0.15 eV (40%) in RPBE. An apparent activation energy of sticking is only a rough measure of the saddle's energy from the gas. No precursor was checked. RPBE has no dispersion term, so can put a state that dispersion binds, as it does a large adsorbed molecule, far too high. The methods' agreement is therefore also counted without it."], "members": [{"member": "Cl", "note": "Its own record lists a doubt. Its barrier is out of a deeper well, in which a bond has already changed.", "r²SCAN+rVV10": -4.11, "HSE06-D3(BJ)": -4.64, "rev-vdW-DF2": -3.73, "RPBE": -2.54}, {"member": "NMe₂", "note": "Its own record lists a doubt.", "r²SCAN+rVV10": -4.92, "HSE06-D3(BJ)": -5.32, "rev-vdW-DF2": -4.42, "RPBE": -1.51, "ωB97M-V": -5.08}], "agreement": {"margin": 0.03, "all methods but RPBE": {"on_each_member's_sign": {"agree": 2, "disagree": 0}, "on_each_pair's_order": {"agree": 1, "disagree": 0}}, "all methods": {"on_each_member's_sign": {"agree": 2, "disagree": 0}, "on_each_pair's_order": {"agree": 0, "disagree": 1}}, "HSE06-D3(BJ) against r²SCAN+rVV10": {"on_each_member's_sign": {"agree": 2, "disagree": 0}, "on_each_pair's_order": {"agree": 1, "disagree": 0}, "mean_difference": -0.465, "mean_absolute_difference_as_percent_of_the_mean_size": 10.3, "mean_absolute_difference_in_changes_between_members_as_percent_of_their_mean_size": 16.0}, "rev-vdW-DF2 against r²SCAN+rVV10": {"on_each_member's_sign": {"agree": 2, "disagree": 0}, "on_each_pair's_order": {"agree": 1, "disagree": 0}, "mean_difference": 0.44, "mean_absolute_difference_as_percent_of_the_mean_size": 9.7, "mean_absolute_difference_in_changes_between_members_as_percent_of_their_mean_size": 14.8}, "RPBE against r²SCAN+rVV10": {"on_each_member's_sign": {"agree": 2, "disagree": 0}, "on_each_pair's_order": {"agree": 0, "disagree": 1}, "mean_difference": 2.49, "mean_absolute_difference_as_percent_of_the_mean_size": 55.1, "mean_absolute_difference_in_changes_between_members_as_percent_of_their_mean_size": 227.2}}}]}